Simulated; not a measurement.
{"material": "amorphous SiO₂/largely crystalline HfO₂ with an oxide layer of 50% Gd and 50% Tm", "family": "dipole layers between amorphous silica and largely crystalline hafnia", "design": {"dopant": "Tm", "codopant": "Gd", "share": 50}, "added_cations_1e14_per_cm2": {"Gd": 3.63, "Tm": 3.63}, "method": "Learned potentials made this structure. NEP89 quenched the two films, and PET-MAD relaxed them, and then, with every mass set to 25 u, melted the middle of the stack at 5000 K, held it at 3200 K for 4.5 ps, cooled it to 1400 K in 9 ps and then to 100 K, and relaxed it. r²SCAN in VASP at 420 eV (PAW, Γ point, dipole correction) then relaxed it for up to 12 steps, towards 0.12 eV/Å. Atoms tagged 0 stayed where the potentials put them, and those tagged 2 moved as one body. A threshold shift is the vacuum step of a blank, which is the same stack with a layer of HfO₂, less this stack's. The learned potential is poor for open 4f shells, so it melted Y in place of Gd, and only the DFT relaxation tells the two apart. There Gd is trivalent, with its 4f electrons held in the core, so their levels are left out of the gap. The learned potential is poor for open 4f shells, so it melted Lu in place of Tm, and only the DFT relaxation tells the two apart. There Tm is trivalent, with its 4f electrons held in the core, so their levels are left out of the gap. Our DFT code has no PAW file of Eu, Gd or Yb with 4f in the core, so VASP calculated these cells. The undoped ones are our DFT code's.", "check_against_measurements": "This method missed its check: for six elements, differences between mean shifts were 0.32 V off, where 0.25 was allowed and predicting no change gives 0.44. That supports a large change's direction, and not its size. The other quantities are unchecked. Measured with Gd alone, in other stacks: about −0.35 V from a cap of unknown dose, though +0.11 V without the gate's silicon overlayer (Caraveo-Frescas et al., Applied Physics Letters, 2012). No measured shift was compared for Tm.", "limits": "There is no silicon channel, gate metal or fixed charge, and the layer was put at the interface by hand. The potentials have no explicit long-range electrostatics. PET-MAD's energies favour large dipoles more than r²SCAN's do, so it probably exaggerates differences between layers. The slab's free faces can set its gap. The melt's height is fixed by an assumed volume for each oxide, which the added thickness mostly repeats.", "note": "This is one small glass. Its step scatters from glass to glass by 0.6 to 1.2 V, depending on the layer, so only the mean of many is a prediction. A state's shares are of its weight inside VASP's PAW spheres, and another division would give other shares.", "caution": "Some of these results are doubtful; see the notes after them.", "zero_of_the_shifts": "The blank only adds HfO₂ to HfO₂, which should shift nothing, yet its vacuum step lies 0.26 ± 0.05 V from that of the stack with no layer, for an unknown cause. So the zero of these shifts is unsure by about that much, and those from the blank were mostly more negative than the measured ones.", "threshold_shift_of_all_cells_V": {"mean": -0.281, "standard_error": 0.082, "cells": 128, "mean_from_the_stack_with_no_layer": -0.016}, "r2SCAN": {"vacuum_step_hafnia_less_silica_eV": -0.223, "slab_gap_eV": 3.949, "highest_filled_state_shares": {"O": 0.92, "Si": 0.0, "Hf": 0.08, "Tm": 0.0, "Gd": 0.0}, "lowest_empty_state_shares": {"O": 0.2, "Si": 0.04, "Hf": 0.46, "Tm": 0.06, "Gd": 0.25}, "threshold_shift_V": -1.473, "largest_force_left_eV_per_angstrom": 0.126, "dopants": {"Gd": {"effective_coordination_number": 5.4, "oxygen_bond_angstrom": 2.291, "share_of_its_oxygens_on_Si": 0.52, "share_of_its_oxygens_on_Hf": 0.52}, "Tm": {"effective_coordination_number": 5.66, "oxygen_bond_angstrom": 2.228, "share_of_its_oxygens_on_Si": 0.3, "share_of_its_oxygens_on_Hf": 0.78}}, "Si_O_Si_bridges": 41, "oxygens_on_one_Si": 14, "O_O_bonds": 0}, "structure_from_the_learned_potentials": {"cell_angstrom": [10.5, 10.5, 29.0], "elements": "O O O O O Si Si O O O O O O O Si O O Si O O O Si Si Si Si O O Si O O O Si O Si O O O O O O O Si O O O Si O Si O O Si Si O O Si O Si O O Si Si O O O Si O Si O O Si O Si O O O O Hf Hf O Hf Hf O O O O O O O O Hf O O Hf Hf O Hf O Hf Hf O O O Hf O Hf Hf O Hf O Hf O O O O Hf O Hf Hf O Hf O Hf O Hf O O O O O O O O O O O O O O O Hf Hf Hf O O O Tm O Gd Gd O O O O O Gd Tm Tm O O O Tm Gd O O", "tags": "00010000110000011110000101110100111110010010011010111110110100111001111021121221221111122221212221111121122211212212122211121112221211222121211211111111111111111111", "positions_angstrom": [[8.595, 2.858, 5.096], [7.49, 2.323, 7.407], [4.572, 2.184, 7.691], [4.639, 4.152, 12.146], [8.938, 7.068, 8.348], [7.246, 3.088, 5.998], [4.482, 1.883, 6.102], [7.182, 4.684, 6.28], [8.363, 7.515, 14.2], [4.243, 8.253, 10.148], [0.291, 10.341, 7.761], [3.583, 8.041, 5.644], [9.866, 8.601, 6.055], [5.073, 6.066, 6.209], [10.054, 2.414, 5.699], [8.513, 5.777, 10.393], [3.34, 4.091, 15.374], [4.995, 1.691, 9.192], [3.98, 2.507, 10.16], [5.875, 2.416, 5.418], [7.478, 7.368, 6.246], [3.532, 6.531, 6.248], [8.811, 2.454, 8.329], [2.447, 10.072, 12.021], [6.568, 6.095, 6.783], [8.463, 3.601, 9.395], [4.928, 0.069, 9.374], [4.371, 4.039, 10.558], [2.935, 6.519, 7.769], [3.288, 5.021, 9.937], [10.207, 0.818, 5.361], [3.209, 9.513, 6.232], [10.23, 4.702, 11.868], [1.625, 1.548, 14.078], [4.309, 7.228, 15.069], [1.878, 0.964, 12.585], [9.047, 1.15, 9.245], [2.65, 5.409, 5.435], [6.499, 6.269, 8.404], [6.478, 1.953, 9.862], [4.184, 0.282, 5.857], [2.167, 3.931, 5.976], [0.851, 5.613, 9.441], [8.343, 9.506, 7.873], [10.048, 2.59, 7.309], [7.698, 6.813, 9.411], [6.742, 9.579, 13.26], [9.527, 10.202, 8.771], [5.825, 4.374, 9.878], [0.786, 3.398, 5.272], [3.674, 2.562, 15.866], [5.978, 3.547, 12.895], [10.037, 9.4, 10.065], [2.631, 10.27, 10.397], [10.225, 5.715, 10.639], [2.064, 4.099, 7.61], [3.619, 9.48, 9.369], [5.793, 2.024, 13.25], [1.741, 9.798, 5.637], [7.094, 3.434, 10.237], [8.673, 8.107, 7.079], [3.147, 9.31, 7.834], [1.282, 8.966, 12.146], [10.237, 7.159, 11.425], [10.318, 8.759, 11.522], [3.262, 2.797, 5.571], [2.335, 5.307, 8.681], [7.174, 7.978, 10.372], [8.454, 10.054, 15.072], [8.209, 9.086, 13.769], [9.236, 9.368, 12.546], [0.245, 10.005, 6.171], [3.951, 2.716, 23.837], [10.078, 2.856, 19.844], [10.173, 8.102, 18.03], [1.509, 2.715, 23.898], [3.892, 0.998, 19.854], [2.658, 4.465, 23.472], [9.158, 7.964, 21.883], [3.82, 9.075, 15.081], [0.07, 6.214, 22.373], [9.199, 9.72, 23.833], [7.114, 5.64, 16.54], [10.342, 6.129, 20.134], [2.204, 7.5, 18.862], [5.081, 9.714, 20.254], [6.466, 4.64, 13.986], [9.198, 2.719, 23.836], [6.757, 2.717, 23.89], [2.657, 0.965, 23.471], [6.438, 0.967, 22.072], [1.64, 4.499, 17.859], [7.904, 4.466, 23.464], [8.918, 4.615, 19.771], [1.509, 9.713, 23.896], [0.072, 2.716, 22.367], [9.161, 0.973, 21.88], [9.551, 1.008, 16.18], [1.241, 2.607, 18.382], [10.416, 9.555, 20.167], [7.786, 9.638, 19.878], [1.104, 3.04, 14.026], [2.658, 7.964, 23.473], [5.025, 7.966, 18.114], [1.347, 9.363, 18.094], [5.32, 6.217, 22.363], [6.434, 4.467, 22.073], [7.905, 7.966, 23.465], [9.412, 5.28, 17.87], [5.602, 3.041, 18.309], [3.91, 0.967, 21.886], [7.53, 3.559, 18.464], [6.758, 6.217, 23.889], [3.951, 9.719, 23.843], [8.896, 8.05, 19.726], [3.909, 7.971, 21.886], [3.907, 8.075, 19.795], [7.907, 0.967, 23.463], [1.186, 0.966, 22.082], [0.073, 9.714, 22.366], [4.993, 4.886, 17.773], [8.389, 3.98, 16.462], [0.36, 0.686, 17.926], [5.32, 2.716, 22.364], [5.151, 2.722, 20.202], [2.37, 9.248, 16.428], [10.214, 2.948, 16.73], [1.184, 4.467, 22.086], [1.511, 6.214, 23.904], [3.954, 6.217, 23.84], [2.32, 2.188, 19.899], [6.759, 9.718, 23.891], [7.696, 6.216, 19.917], [5.158, 1.071, 18.279], [9.156, 4.473, 21.881], [3.907, 4.471, 21.883], [9.199, 6.216, 23.844], [8.2, 0.609, 17.665], [1.186, 7.961, 22.084], [6.219, 6.396, 18.483], [5.32, 9.718, 22.367], [0.832, 6.23, 18.236], [7.661, 7.843, 17.91], [6.436, 7.968, 22.074], [5.304, 2.596, 16.132], [5.076, 5.368, 15.555], [2.726, 9.907, 19.379], [1.083, 4.501, 15.522], [5.77, 9.25, 11.289], [5.062, 6.442, 20.193], [3.167, 1.445, 14.776], [5.37, 9.944, 15.891], [0.605, 0.642, 14.955], [9.321, 5.025, 15.021], [8.559, 5.44, 13.02], [9.196, 0.729, 19.622], [8.97, 7.036, 16.299], [0.657, 6.542, 16.264], [7.313, 3.646, 11.844], [8.071, 2.264, 15.453], [6.492, 0.893, 14.836], [6.405, 9.784, 18.102], [3.742, 9.571, 12.909], [2.878, 2.229, 17.23]]}, "structure_after_r2SCAN": {"cell_angstrom": [10.5, 10.5, 29.0], "elements": "O O O O O Si Si O O O O O O O Si O O Si O O O Si Si Si Si O O Si O O O Si O Si O O O O O O O Si O O O Si O Si O O Si Si O O Si O Si O O Si Si O O O Si O Si O O Si O Si O O O O Hf Hf O Hf Hf O O O O O O O O Hf O O Hf Hf O Hf O Hf Hf O O O Hf O Hf Hf O Hf O Hf O O O O Hf O Hf Hf O Hf O Hf O Hf O O O O O O O O O O O O O O O Hf Hf Hf O O O Tm O Gd Gd O O O O O Gd Tm Tm O O O Tm Gd O O", "tags": "00010000110000011110000101110100111110010010011010111110110100111001111021121221221111122221212221111121122211212212122211121112221211222121211211111111111111111111", "positions_angstrom": [[8.595, 2.858, 5.096], [7.49, 2.323, 7.407], [4.572, 2.184, 7.691], [4.661, 4.151, 12.116], [8.938, 7.068, 8.348], [7.246, 3.088, 5.998], [4.482, 1.883, 6.102], [7.182, 4.684, 6.28], [8.407, 7.488, 14.137], [4.32, 8.218, 10.112], [0.291, 10.341, 7.761], [3.583, 8.041, 5.644], [9.866, 8.601, 6.055], [5.073, 6.066, 6.209], [10.054, 2.414, 5.699], [8.524, 5.765, 10.361], [3.546, 4.074, 15.217], [4.983, 1.674, 9.186], [3.965, 2.476, 10.162], [5.875, 2.416, 5.418], [7.478, 7.368, 6.246], [3.532, 6.531, 6.248], [8.811, 2.454, 8.329], [2.47, 10.017, 11.969], [6.568, 6.095, 6.783], [8.449, 3.606, 9.372], [4.92, 0.056, 9.336], [4.356, 4.013, 10.54], [2.935, 6.519, 7.769], [3.271, 5.004, 9.94], [10.207, 0.818, 5.361], [3.209, 9.513, 6.232], [10.264, 4.662, 11.79], [1.726, 1.54, 13.957], [4.405, 7.255, 14.954], [1.93, 0.934, 12.468], [9.041, 1.148, 9.243], [2.65, 5.409, 5.435], [6.499, 6.269, 8.404], [6.471, 1.92, 9.852], [4.184, 0.282, 5.857], [2.167, 3.931, 5.976], [0.848, 5.633, 9.39], [8.343, 9.506, 7.873], [10.048, 2.59, 7.309], [7.7, 6.812, 9.411], [6.798, 9.585, 13.284], [9.527, 10.202, 8.771], [5.794, 4.326, 9.806], [0.786, 3.398, 5.272], [3.814, 2.528, 15.702], [6.001, 3.543, 12.855], [10.051, 9.39, 10.049], [2.624, 10.174, 10.346], [10.234, 5.703, 10.594], [2.064, 4.099, 7.61], [3.654, 9.427, 9.348], [5.858, 2.012, 13.203], [1.741, 9.798, 5.637], [7.076, 3.412, 10.197], [8.673, 8.107, 7.079], [3.147, 9.31, 7.834], [1.299, 8.924, 12.141], [10.241, 7.143, 11.383], [10.337, 8.741, 11.501], [3.262, 2.797, 5.571], [2.335, 5.307, 8.681], [7.199, 7.976, 10.38], [8.582, 9.993, 15.067], [8.266, 9.066, 13.753], [9.26, 9.366, 12.511], [0.245, 10.005, 6.171], [4.171, 2.673, 23.695], [10.29, 2.833, 19.734], [10.352, 8.069, 17.936], [1.73, 2.672, 23.755], [4.078, 0.94, 19.739], [2.879, 4.421, 23.33], [9.379, 7.921, 21.741], [3.911, 9.096, 15.018], [0.29, 6.171, 22.231], [9.42, 9.676, 23.691], [7.273, 5.614, 16.452], [10.542, 6.1, 20.007], [2.388, 7.469, 18.757], [5.295, 9.654, 20.095], [6.508, 4.648, 13.922], [9.419, 2.676, 23.693], [6.978, 2.674, 23.748], [2.878, 0.921, 23.328], [6.659, 0.924, 21.93], [1.789, 4.48, 17.757], [8.125, 4.423, 23.322], [9.13, 4.587, 19.662], [1.729, 9.67, 23.754], [0.292, 2.673, 22.225], [9.382, 0.93, 21.737], [9.694, 1.006, 16.095], [1.402, 2.588, 18.257], [10.627, 9.524, 20.031], [7.997, 9.595, 19.765], [1.22, 3.032, 13.89], [2.878, 7.92, 23.331], [5.202, 7.849, 17.985], [1.498, 9.348, 18.073], [5.54, 6.174, 22.221], [6.654, 4.424, 21.931], [8.126, 7.922, 23.323], [9.6, 5.262, 17.754], [5.808, 2.976, 18.199], [4.131, 0.924, 21.743], [7.723, 3.545, 18.38], [6.978, 6.174, 23.746], [4.172, 9.676, 23.7], [9.089, 8.006, 19.625], [4.13, 7.927, 21.744], [4.099, 8.022, 19.666], [8.128, 0.924, 23.32], [1.407, 0.922, 21.939], [0.294, 9.671, 22.224], [5.184, 4.804, 17.706], [8.571, 3.971, 16.394], [0.498, 0.658, 17.818], [5.541, 2.673, 22.222], [5.394, 2.643, 20.078], [2.515, 9.26, 16.394], [10.363, 2.921, 16.645], [1.405, 4.424, 21.944], [1.731, 6.171, 23.761], [4.174, 6.174, 23.697], [2.541, 2.144, 19.715], [6.979, 9.674, 23.749], [7.91, 6.164, 19.828], [5.268, 1.044, 18.134], [9.376, 4.429, 21.738], [4.127, 4.427, 21.741], [9.42, 6.173, 23.702], [8.318, 0.645, 17.562], [1.407, 7.918, 21.942], [6.421, 6.321, 18.413], [5.54, 9.674, 22.225], [1.014, 6.221, 18.12], [7.847, 7.774, 17.849], [6.656, 7.924, 21.932], [5.431, 2.522, 16.027], [5.209, 5.422, 15.521], [2.922, 9.844, 19.314], [1.277, 4.491, 15.424], [5.809, 9.309, 11.296], [5.27, 6.402, 20.084], [3.291, 1.416, 14.607], [5.468, 9.929, 15.809], [0.708, 0.634, 14.841], [9.462, 5.021, 14.951], [8.606, 5.437, 12.99], [9.369, 0.707, 19.502], [9.14, 7.025, 16.216], [0.826, 6.548, 16.154], [7.311, 3.655, 11.786], [8.234, 2.271, 15.354], [6.605, 0.915, 14.809], [6.552, 9.723, 18.006], [3.783, 9.535, 12.839], [2.918, 2.217, 16.999]]}, "notes_on_the_results": {"known_limit": "Where our DFT code holds a lanthanide's 4f shell in the core, it uses pslibrary's PAW files with an added f projector. That projector was set by agreement with VASP, so a repeat in VASP isn't wholly independent. "}, "run_times": ["melt and quench of 2 cells with the learned potential PET-MAD, 64 runs (164 atoms): 3,252 to 5,712 s each on 4 vCPUs (AMD EPYC, Intel Xeon).", "r²SCAN relaxation in VASP, 128 runs (164 atoms): 1,380 to 11,804 s each on 16 vCPUs (AMD EPYC, Intel Xeon).", "HSE06 single point in VASP, 4 runs (164 atoms): 1,364 to 2,276 s each on 16 vCPUs (AMD EPYC)."]}